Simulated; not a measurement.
{"formula": "Na3PdO4", "space_group": "P2/c", "property": "electric field gradients and quadrupole couplings", "method": {"name": "r²SCAN", "program": "dft", "known_error": "In our tests on 74 crystals, none a known magnet or with a U, 83 quadrupole couplings lay typically 10% from the measured ones, but small ones can be far off, and in four salts with nearly degenerate d orbitals Fe's Mössbauer splittings were mostly 1.6 to 3 times too large."}, "notes": ["The gradients are for atoms at rest. Vzz is the tensor's principal value of largest size. A coupling is the size of eQVzz/h, for the isotope's tabulated quadrupole moment Q (Stone, IAEA, INDC(NDS)-0833, 2021). A site's number counts its element's sites in the structure's order.", "The gradients are those of the magnetic state, whose order, uneven filling of the orbitals or slight distortion can give a site a gradient or an asymmetry that the structure's symmetry forbids. Where it makes a site's atoms differ, the largest is given. An NQR line leaves out the hyperfine field of that order, which would split it.", "The remaining notes are on the crystal's structure and ground state.", "Without a U, r²SCAN can turn an insulating oxide or halide with moments into a metal.", "r²SCAN can give a metal moments that are too large, or that the real one lacks, and can choose the wrong order."], "caution": "Some of these results are doubtful; see the notes after them.", "structure": {"cell": {"a": 5.657, "b": 6.414, "c": 5.389, "beta": 109.57}, "sites": [["Na", "2e", 0, 0.119, 0.25], ["Na", "2e", 0, 0.6194, 0.25], ["Na", "2f", 0.5, 0.3817, 0.25], ["Pd", "2f", 0.5, 0.8772, 0.25], ["O", "4g", 0.2758, 0.3343, 0.5343], ["O", "4g", 0.2993, 0.1044, 0.9974]], "relaxed_in": "r²SCAN", "starting_structure": "a calculated one from the Alexandria database"}, "values": {"sites": {"Na1": {"Vzz_1e21_V_per_m2": 1.98, "asymmetry": 0.78, "Vzz_axis": "at 83° to its shortest bond (to O)", "isotope": "23Na", "quadrupole_coupling_size_MHz": 4.98, "highest_NQR_line_MHz": 2.73}, "Na2": {"Vzz_1e21_V_per_m2": -2.38, "asymmetry": 0.1, "Vzz_axis": "towards a neighbouring O", "isotope": "23Na", "quadrupole_coupling_size_MHz": 5.97, "highest_NQR_line_MHz": 2.99}, "Na3": {"Vzz_1e21_V_per_m2": 0.79, "asymmetry": 0.59, "Vzz_axis": "at 53° to its shortest bond (to O)", "isotope": "23Na", "quadrupole_coupling_size_MHz": 1.98, "highest_NQR_line_MHz": 1.05}, "Pd": {"Vzz_1e21_V_per_m2": null}, "O1": {"Vzz_1e21_V_per_m2": 13.3, "asymmetry": 0.19, "isotope": "17O", "quadrupole_coupling_size_MHz": 8.22, "highest_NQR_line_MHz": 2.45}, "O2": {"Vzz_1e21_V_per_m2": -12.5, "asymmetry": 0.5, "isotope": "17O", "quadrupole_coupling_size_MHz": 7.71, "highest_NQR_line_MHz": 2.22}}}, "ground_state": {"method": "r²SCAN", "program": "dft", "energy_above_hull_meV_per_atom": 73, "magnetic_order": "ferromagnetic"}, "notes_on_the_results": {"notes": ["In 10²¹ V/m², Vzz comes out as −1.54 (asymmetry 0.64) at Pd. That isn't given as a value, since it's what is left of large parts that cancel, on which our codes have disagreed.", "At O1 and O2, a coarser mesh of k-points may change the gradient by up to a quarter, or by 0.04 × 10²¹ V/m² where it is small."]}, "run_times": {"this_property": ["r²SCAN single point with electric field gradients, 2 runs (16 atoms, spin-polarised): 46 s (480 k-points) and 80 s (960 k-points) on 16 vCPUs (Intel Xeon)."]}}